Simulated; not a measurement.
{"material": "amorphous SiO₂/largely crystalline HfO₂ with an oxide layer of 75% Be and 25% Ce", "family": "dipole layers between amorphous silica and largely crystalline hafnia", "design": {"dopant": "Be", "codopant": "Ce", "share": 25}, "added_cations_1e14_per_cm2": {"Be": 5.44, "Ce": 1.81}, "method": "Learned potentials made this structure. NEP89 quenched the two films, and PET-MAD relaxed them, and then, with every mass set to 25 u, melted the middle of the stack at 5000 K, held it at 3200 K for 4.5 ps, cooled it to 1400 K in 9 ps and then to 100 K, and relaxed it. r²SCAN at 500 eV (PAW, Γ point, dipole correction) then relaxed it for up to 12 steps, towards 0.12 eV/Å. Atoms tagged 0 stayed where the potentials put them, and those tagged 2 moved as one body. The undoped stacks' and crystalline oxides' values were calculated beforehand in the DFT code, with the same PAW files. A threshold shift is the vacuum step of a blank, which is the same stack with a layer of HfO₂, less this stack's.", "check_against_measurements": "This method missed its check: for six elements, differences between mean shifts were 0.32 V off, where 0.25 was allowed and predicting no change gives 0.44. That supports a large change's direction, and not its size. The other quantities are unchecked. No measured shift was compared for Be. No measured shift was compared for Ce.", "limits": "There is no silicon channel, gate metal or fixed charge, and the layer was put at the interface by hand. The potentials have no explicit long-range electrostatics. PET-MAD's energies favour large dipoles more than r²SCAN's do, so it probably exaggerates differences between layers. The slab's free faces can set its gap. The melt's height is fixed by an assumed volume for each oxide, which the added thickness mostly repeats.", "note": "This is one small glass. Its step scatters from glass to glass by 0.6 to 1.2 V, depending on the layer, so only the mean of many is a prediction. A state's shares are as the DFT code divides it among the atoms, and another division would give other shares.", "zero_of_the_shifts": "The blank only adds HfO₂ to HfO₂, which should shift nothing, yet its vacuum step lies 0.26 ± 0.05 V from that of the stack with no layer, for an unknown cause. So the zero of these shifts is unsure by about that much, and those from the blank were mostly more negative than the measured ones. This layer's mean shift is negative from the blank and positive from the stack with no layer, so the calculation doesn't show which way it moves a threshold.", "threshold_shift_of_all_cells_V": {"mean": -0.1, "standard_error": 0.067, "cells": 124, "mean_from_the_stack_with_no_layer": 0.153}, "r2SCAN": {"vacuum_step_hafnia_less_silica_eV": 0.209, "slab_gap_eV": 0.425, "highest_filled_state_shares": {"O": 0.95, "Si": 0.0, "Hf": 0.05, "Be": 0.0, "Ce": 0.0}, "lowest_empty_state_shares": {"O": 0.03, "Si": 0.0, "Hf": 0.0, "Be": 0.0, "Ce": 0.97}, "threshold_shift_V": -1.729, "largest_force_left_eV_per_angstrom": 0.157, "dopants": {"Be": {"effective_coordination_number": 3.29, "oxygen_bond_angstrom": 1.587, "share_of_its_oxygens_on_Si": 0.29, "share_of_its_oxygens_on_Hf": 0.76}, "Ce": {"effective_coordination_number": 2.88, "oxygen_bond_angstrom": 2.033, "share_of_its_oxygens_on_Si": 0.43, "share_of_its_oxygens_on_Hf": 0.57}}, "Si_O_Si_bridges": 42, "oxygens_on_one_Si": 14, "O_O_bonds": 0}, "structure_from_the_learned_potentials": {"cell_angstrom": [10.5, 10.5, 28.0], "elements": "O Si O Si O O O Si O O Si Si O O Si Si O Si O Si O O O O O O Si O O Si Si O Si O O O O O O O O O Si O Si Si Si Si O O O O O O O O Si Si O O O O Si Si O O Si O O O O Si O O Hf O Hf O O O O O O O Hf Hf O Hf O O O O O O O O O O O Hf O Hf O O O Hf Hf O Hf O Hf O O O O Hf O O O O O Hf Hf Hf O Hf O Hf O O O O O Hf Hf O Hf Hf Hf O Hf O Hf O Be O O O O Be Be O O O O Be O Be O Ce Ce Be", "tags": "100110101110011100010110001110011100100000011001011110001000101100111110121121111111111222122111222222212111222122212121222111112221211222211122111111111111111111", "positions_angstrom": [[5.87, 1.953, 12.58], [8.084, 5.656, 6.472], [2.458, 1.23, 7.668], [1.675, 10.381, 16.833], [4.341, 6.076, 9.738], [4.621, 7.228, 5.377], [2.409, 3.197, 9.677], [8.967, 0.831, 7.056], [4.042, 6.977, 12.198], [5.451, 8.265, 10.281], [3.195, 2.668, 10.99], [7.81, 8.662, 6.674], [7.625, 8.585, 8.307], [8.226, 6.708, 10.309], [5.04, 6.821, 10.962], [6.575, 9.147, 9.434], [8.011, 5.58, 8.1], [2.859, 3.557, 5.639], [8.404, 7.239, 6.145], [7.93, 6.503, 11.9], [5.014, 1.647, 7.115], [0.227, 8.573, 13.666], [2.723, 9.0, 16.887], [6.356, 9.006, 6.042], [0.539, 3.223, 7.837], [4.599, 8.04, 7.84], [5.944, 2.721, 11.164], [9.463, 4.4, 9.974], [7.27, 6.678, 14.283], [5.016, 5.669, 5.791], [3.93, 6.607, 8.267], [7.32, 9.825, 10.666], [1.233, 7.348, 9.127], [2.017, 2.594, 12.092], [9.648, 1.973, 6.108], [4.716, 5.544, 7.369], [2.604, 9.455, 12.158], [10.43, 6.488, 8.824], [6.643, 5.344, 5.707], [5.637, 10.237, 8.63], [2.336, 6.854, 8.024], [2.965, 3.714, 7.251], [6.07, 1.26, 8.262], [9.858, 2.679, 11.807], [8.449, 9.487, 11.814], [10.417, 3.417, 6.318], [4.815, 8.59, 6.311], [0.66, 1.691, 11.934], [9.85, 0.458, 8.351], [9.736, 9.498, 10.8], [0.417, 0.724, 13.123], [3.758, 1.181, 10.669], [1.864, 7.313, 10.577], [3.967, 4.629, 5.044], [7.546, 1.38, 7.615], [0.984, 8.976, 8.916], [5.739, 2.456, 14.175], [3.644, 0.997, 6.526], [3.87, 9.921, 6.096], [9.304, 4.615, 6.087], [4.529, 3.587, 11.198], [1.226, 3.705, 5.336], [9.06, 5.79, 9.287], [8.886, 3.877, 11.396], [8.76, 9.914, 6.269], [3.258, 1.998, 5.28], [0.043, 10.198, 9.598], [6.518, 1.337, 15.013], [6.036, 2.068, 9.654], [8.394, 7.949, 12.438], [4.192, 2.524, 14.64], [2.073, 2.758, 8.203], [8.788, 5.212, 12.369], [3.268, 9.084, 21.134], [7.097, 5.267, 15.732], [9.192, 2.698, 18.964], [1.516, 7.97, 21.42], [9.018, 5.338, 15.71], [8.718, 8.91, 15.401], [4.001, 3.154, 17.217], [8.285, 5.161, 19.294], [8.64, 7.656, 19.256], [5.218, 7.843, 19.312], [10.373, 7.576, 16.664], [3.405, 8.656, 18.775], [3.838, 5.165, 16.779], [5.901, 4.884, 17.714], [10.266, 0.057, 22.522], [8.515, 4.155, 22.948], [5.014, 4.154, 22.956], [5.005, 5.911, 15.388], [8.518, 1.349, 22.897], [1.518, 9.409, 22.946], [4.965, 2.614, 19.384], [5.661, 9.054, 14.126], [1.95, 5.184, 16.38], [10.265, 9.084, 21.133], [8.514, 9.406, 22.948], [5.015, 6.597, 22.899], [3.267, 5.304, 22.524], [10.263, 1.307, 20.938], [3.268, 0.054, 22.525], [1.513, 6.598, 22.891], [7.387, 7.131, 17.082], [1.512, 1.35, 22.895], [8.735, 8.868, 17.463], [10.339, 1.111, 18.889], [8.612, 10.448, 18.915], [6.766, 0.055, 22.525], [3.268, 3.835, 21.134], [8.514, 2.719, 21.422], [7.02, 9.92, 17.009], [6.762, 3.836, 21.135], [3.268, 1.308, 20.942], [5.016, 9.405, 22.952], [1.222, 6.512, 17.677], [6.76, 6.558, 20.943], [2.554, 1.301, 16.707], [6.763, 9.086, 21.132], [0.021, 10.49, 17.108], [10.265, 6.557, 20.938], [8.514, 7.97, 21.422], [6.764, 5.304, 22.526], [9.496, 7.068, 14.815], [4.59, 10.493, 18.664], [7.179, 10.054, 14.807], [6.658, 2.227, 17.616], [6.778, 6.432, 18.817], [1.518, 4.156, 22.948], [3.267, 6.558, 20.941], [5.019, 1.348, 22.901], [1.477, 2.462, 19.295], [8.517, 6.596, 22.892], [5.192, 7.216, 13.919], [3.25, 1.657, 18.727], [10.267, 3.833, 21.133], [5.016, 7.968, 21.423], [1.517, 2.719, 21.421], [10.267, 5.304, 22.521], [3.244, 7.743, 14.515], [6.597, 0.647, 18.619], [0.045, 5.31, 18.638], [5.015, 2.717, 21.425], [6.764, 1.31, 20.941], [2.701, 8.863, 15.344], [1.566, 7.87, 19.276], [1.914, 10.475, 18.638], [8.184, 10.42, 13.051], [0.93, 0.817, 10.436], [0.681, 10.025, 13.971], [3.541, 2.263, 15.956], [0.462, 6.073, 13.809], [1.677, 10.02, 15.153], [6.293, 6.297, 11.88], [6.524, 3.844, 14.471], [9.402, 4.205, 18.815], [7.33, 3.538, 11.191], [9.508, 6.217, 19.504], [3.362, 6.682, 17.924], [3.169, 9.712, 10.397], [1.72, 7.315, 12.876], [5.589, 3.249, 18.041]]}, "structure_after_r2SCAN": {"cell_angstrom": [10.5, 10.5, 28.0], "elements": "O Si O Si O O O Si O O Si Si O O Si Si O Si O Si O O O O O O Si O O Si Si O Si O O O O O O O O O Si O Si Si Si Si O O O O O O O O Si Si O O O O Si Si O O Si O O O O Si O O Hf O Hf O O O O O O O Hf Hf O Hf O O O O O O O O O O O Hf O Hf O O O Hf Hf O Hf O Hf O O O O Hf O O O O O Hf Hf Hf O Hf O Hf O O O O O Hf Hf O Hf Hf Hf O Hf O Hf O Be O O O O Be Be O O O O Be O Be O Ce Ce Be", "tags": "100110101110011100010110001110011100100000011001011110001000101100111110121121111111111222122111222222212111222122212121222111112221211222211122111111111111111111", "positions_angstrom": [[5.97, 1.784, 12.528], [8.084, 5.656, 6.472], [2.458, 1.23, 7.668], [2.091, 10.075, 16.731], [4.334, 6.089, 9.753], [4.621, 7.228, 5.377], [2.476, 3.085, 9.691], [8.967, 0.831, 7.056], [4.201, 7.376, 12.04], [5.673, 8.186, 10.193], [3.211, 2.515, 11.021], [7.81, 8.662, 6.674], [7.625, 8.585, 8.307], [8.228, 6.515, 10.459], [5.186, 6.823, 10.894], [6.641, 9.221, 9.424], [8.011, 5.58, 8.1], [2.859, 3.557, 5.639], [8.404, 7.239, 6.145], [7.958, 6.373, 12.168], [5.014, 1.647, 7.115], [0.434, 8.196, 13.563], [3.145, 8.702, 16.78], [6.356, 9.006, 6.042], [0.539, 3.223, 7.837], [4.599, 8.04, 7.84], [6.0, 2.656, 11.175], [9.5, 4.294, 9.908], [7.6, 6.349, 13.94], [5.016, 5.669, 5.791], [3.93, 6.607, 8.267], [7.328, 9.999, 10.637], [1.224, 7.36, 9.109], [2.017, 2.502, 12.108], [9.648, 1.973, 6.108], [4.716, 5.544, 7.369], [2.416, 9.36, 12.438], [10.43, 6.488, 8.824], [6.643, 5.344, 5.707], [5.637, 10.237, 8.63], [2.336, 6.854, 8.024], [2.965, 3.714, 7.251], [6.07, 1.26, 8.262], [9.87, 2.515, 11.773], [8.421, 9.501, 11.783], [10.417, 3.417, 6.318], [4.815, 8.59, 6.311], [0.677, 1.552, 11.971], [9.85, 0.458, 8.351], [9.708, 9.468, 10.758], [0.532, 0.507, 13.122], [3.737, 0.989, 10.77], [1.883, 7.324, 10.564], [3.967, 4.629, 5.044], [7.546, 1.38, 7.615], [0.984, 8.976, 8.916], [5.88, 2.227, 14.135], [3.644, 0.997, 6.526], [3.87, 9.921, 6.096], [9.304, 4.615, 6.087], [4.533, 3.445, 11.264], [1.226, 3.705, 5.336], [9.051, 5.742, 9.334], [8.962, 3.782, 11.362], [8.76, 9.914, 6.269], [3.258, 1.998, 5.28], [0.05, 10.182, 9.591], [6.341, 0.964, 15.0], [6.004, 2.078, 9.639], [8.204, 7.991, 12.323], [4.356, 2.594, 14.571], [2.073, 2.758, 8.203], [9.001, 5.087, 12.344], [3.789, 8.794, 21.037], [7.424, 4.964, 15.601], [9.71, 2.436, 18.873], [2.037, 7.68, 21.322], [9.32, 5.02, 15.59], [9.04, 8.677, 15.34], [4.429, 2.847, 17.178], [8.792, 4.891, 19.19], [9.13, 7.389, 19.127], [5.732, 7.535, 19.198], [10.802, 7.304, 16.617], [3.933, 8.358, 18.661], [4.269, 4.847, 16.654], [6.37, 4.59, 17.555], [10.787, -0.233, 22.425], [9.036, 3.864, 22.851], [5.535, 3.864, 22.859], [5.382, 5.639, 15.219], [9.039, 1.058, 22.8], [2.039, 9.118, 22.849], [5.537, 2.243, 19.261], [5.944, 8.726, 14.366], [2.384, 4.897, 16.303], [10.786, 8.794, 21.036], [9.036, 9.116, 22.851], [5.536, 6.307, 22.802], [3.788, 5.014, 22.427], [10.784, 1.017, 20.841], [3.789, -0.237, 22.428], [2.034, 6.308, 22.794], [7.828, 6.832, 16.917], [2.033, 1.06, 22.798], [9.196, 8.693, 17.413], [10.838, 0.846, 18.817], [9.07, 10.23, 18.866], [7.287, -0.235, 22.428], [3.789, 3.544, 21.036], [9.035, 2.429, 21.325], [7.458, 9.71, 17.0], [7.283, 3.545, 21.038], [3.789, 1.017, 20.845], [5.537, 9.115, 22.855], [1.718, 6.26, 17.602], [7.282, 6.268, 20.846], [2.964, 0.995, 16.576], [7.284, 8.796, 21.035], [0.439, 10.141, 17.064], [10.786, 6.266, 20.841], [9.036, 7.68, 21.325], [7.285, 5.013, 22.429], [9.844, 6.823, 14.9], [5.071, 10.195, 18.557], [7.435, 9.861, 14.88], [7.201, 1.986, 17.475], [7.287, 6.15, 18.695], [2.04, 3.866, 22.851], [3.788, 6.267, 20.844], [5.54, 1.058, 22.804], [1.99, 2.176, 19.204], [9.038, 6.305, 22.795], [5.383, 7.025, 13.826], [3.738, 1.341, 18.629], [10.788, 3.542, 21.036], [5.537, 7.677, 21.326], [2.038, 2.428, 21.324], [10.788, 5.014, 22.424], [3.448, 7.342, 14.448], [7.057, 0.484, 18.602], [0.549, 5.051, 18.543], [5.536, 2.427, 21.328], [7.285, 1.019, 20.844], [3.002, 8.523, 15.256], [2.094, 7.59, 19.176], [2.372, 10.203, 18.528], [8.266, 10.397, 13.076], [0.978, 0.726, 10.461], [1.112, 9.704, 13.713], [3.852, 2.062, 15.893], [0.766, 5.69, 13.926], [1.991, 9.67, 15.049], [6.26, 6.114, 11.9], [6.891, 3.458, 14.446], [9.914, 3.939, 18.734], [7.376, 3.49, 11.207], [10.005, 5.949, 19.41], [3.872, 6.391, 17.784], [3.17, 9.5, 10.73], [1.879, 6.861, 12.856], [6.088, 2.955, 17.91]]}, "run_times": ["melt and quench of 2 cells with the learned potential PET-MAD, 64 runs (162 atoms): 1,854 to 4,591 s each on 4 vCPUs (AMD EPYC, Intel Xeon).", "r²SCAN relaxation, 128 runs (162 atoms): 320 to 6,192 s each on 16 vCPUs (AMD EPYC, Intel Xeon).", "HSE06 single point, 4 runs (162 atoms): 455 to 1,738 s each on 16 vCPUs (AMD EPYC, Intel Xeon)."]}